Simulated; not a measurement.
{"layers_of": "acac", "formula": "C5H7O2", "series": "Only the coverage changes.", "abbreviations": {"acac": "acetylacetonate, C5H7O2"}, "face": "IrAl(110)", "about": "Part of a network of reactions for the thermal atomic layer deposition of IrAl on itself. The slab was cut from the crystal at rev-vdW-DF2's lattice (a = 3.006 Å), and is 6.5 Å thick, with its lowest 50% of atoms held and Al and Ir outermost. In rev-vdW-DF2 it had the lowest surface energy, by only 1 to 3%, of 8 endings of 5 low-index faces that aren't polar, each in its smallest cell, at chemical potentials midway between those of the film's equilibria with its two neighbouring solids. In rev-vdW-DF2's tests of this slab with Cl, CO and an adatom, a finer k-mesh than the energies' moved an energy of adsorption by up to 0.04 eV (2.2%), a wider cell (where the site was the same) by 0.02 eV (1.0%), and more held layers by 0.08 eV (4.1%), where the percentages are of those energies' mean size.", "method": "Plane-wave PAW DFT in our DFT code. rev-vdW-DF2 made the structures and vibrations, from starts that learned potentials proposed, and r²SCAN+rVV10, optB88-vdW and RPBE are single points on those structures. optB88-vdW is close kin to rev-vdW-DF2, so their agreement shows little. RPBE has no dispersion, so it binds large fragments too weakly, to the slab and to each other. A star marks what is adsorbed. Energies are electronic, with no zero-point energy unless they say so. PET-MAD ran with D3 dispersion. The slab is Al56Ir56, with its lowest 56 atoms held, in a cell of 1.79 nm² by 27.5 Å, with a dipole correction. Its k-mesh is 2×2 shifted for structures and 2×2 shifted for energies, which are extrapolated from a Gaussian smearing of 0.2 eV. Each energy had a search for lower electronic states. rev-vdW-DF2's also tested for a magnet, and the other methods have spin only where it found one. Each layer is the lowest that was found with every copy whole and touching the slab, and with no atom of the slab over about 1.8 Å from its site. It has to repeat with the cell, so an order that doesn't fit is missed. Copies may not come within bonding distance, of about 1.25 single bonds, except by metal, Si or B atoms, or as bare P. Nothing here tests a layer against breaking up, or against a compound of the film. The cell holds only a few copies, and some counts can't pack evenly in it. So where the binding jumps, and by how much, depends on the cell as well as on the ligand. ", "known_errors": ["Against 9 binding energies of H, O and small molecules on Ru, Rh and Ir, derived from measurements, the mean absolute error was 0.33 eV (29% of the mean size) in rev-vdW-DF2, 0.49 (43%) in r²SCAN+rVV10, 0.33 (29%) in optB88-vdW and 0.29 (25%) in RPBE. In rev-vdW-DF2, all of them were too strong. RPBE's error is mostly that of NH₃ and two alkanes, which it binds too weakly or not at all. In rev-vdW-DF2, 7 differences between them of over 0.2 eV (0.61 on average) were 25% off, and 100% had the right sign. So rev-vdW-DF2 missed our pass mark (0.2 eV and 25%, with differences under 50% off and 85% right in sign). Trends between faces are barely tested. No measured case had a halogen, a precursor or a large ligand, or was on Mo or a compound.", "Against the 7 densest layers seen in vacuum on Ru and Rh, the mean absolute error was 0.10 of a layer (17% of the mean size) in rev-vdW-DF2, 0.14 (23%) in r²SCAN+rVV10, 0.10 (17%) in optB88-vdW and 0.08 (14%) in RPBE. Ours end where one more molecule binds by under 30 kT, partly at assumed temperatures, and Cl's and Br's were 56% and 31% too dense in rev-vdW-DF2, though slow sticking may limit the measured ones. Against 2 measured falls of binding with coverage on Ru, the mean absolute error was 0.18 eV (41% of the mean size) in rev-vdW-DF2, 0.15 (34%) in r²SCAN+rVV10, 0.18 (40%) in optB88-vdW and 0.07 (16%) in RPBE. So rev-vdW-DF2 met our pass mark (20% in the layers, and 0.2 eV and 50% in the falls). No measured case was of a large ligand, or on Mo or a compound.", "For 42 random fragments and faces, a search twice as long from another seed differed by 0.010 eV a copy on average over 216 counts (4% of their mean change with coverage), and 0.24 at worst, where no atom of the slab had moved by over 0.8 Å. Where one had, it was 0.037 eV a copy on average over 69 counts (11% of their mean change with coverage), and 0.23 at worst.", "In 54 random cases with no spin in the narrower cells, VASP's r²SCAN+rVV10 gave the changes in a copy's mean energy with coverage within 0.011 eV of this program's on average (2.4% of their mean size), and 0.05 eV at worst."], "search": "At each count the learned potential PET-MAD began 64 to 112 relaxations, of ordered and random arrangements and of changes to the lowest. Another learned potential also ranked the lowest, with short anneals. DFT relaxed up to 5 of each count, and a lower one may exist.", "reaction": "5 CH4(g) + 2 H2O(g) → acac* + 8.5 H2(g)", "how_to_read": "A further copy's energy is the mean for those added since the row before. Structures have z from the clean slab's highest atom, and leave out H. Distances between copies leave out H.", "clean_face_in_rev-vdW-DF2": {"sides_Å": [[14.73, 0.0], [-4.91, 12.15]], "repeats_of_its_smallest_cell": 14, "work_function_eV": 5.18, "highest_atoms_Å": "Al 8.59 8.68 -2.24; Al 11.04 5.21 -2.24; Al 13.50 1.74 -2.24; Al 6.14 6.94 -2.23; Al 8.59 3.47 -2.24; Al 11.05 0.00 -2.24; Al 1.23 8.68 -2.24; Al 3.68 5.21 -2.24; Al 6.14 1.74 -2.24; Al 3.68 10.41 -2.24; Al -1.23 6.94 -2.24; Al 1.23 3.47 -2.24; Al 3.68 0.00 -2.24; Al -3.68 10.42 -2.24; Ir 6.14 9.55 -2.31; Ir 8.59 6.08 -2.31; Ir 11.04 2.60 -2.31; Ir 3.68 7.81 -2.31; Ir 6.14 4.34 -2.31; Ir 8.59 0.87 -2.31; Ir -1.23 9.55 -2.31; Ir 1.23 6.08 -2.31; Ir 3.68 2.60 -2.31; Ir 1.23 11.28 -2.31; Ir 11.05 7.81 -2.31; Ir -1.23 4.34 -2.31; Ir 1.23 0.87 -2.31; Ir 8.59 11.28 -2.31; Al 7.36 10.42 0.00; Al 9.82 6.94 0.00; Al 12.27 3.47 0.00; Al 4.91 8.68 0.00; Al 7.36 5.21 0.00; Al 9.82 1.74 0.00; Al 0.00 10.41 0.00; Al 2.45 6.94 0.00; Al 4.91 3.47 0.00; Al 7.36 0.00 0.00; Al -2.45 8.68 0.00; Al 0.00 5.21 0.00; Al 2.45 1.74 0.00; Al 0.00 0.00 0.00; Ir 7.36 7.81 -0.23; Ir 9.82 4.34 -0.23; Ir 12.27 0.87 -0.23; Ir 4.91 6.07 -0.23; Ir 7.36 2.60 -0.23; Ir 4.91 11.28 -0.23; Ir 0.00 7.81 -0.23; Ir 2.46 4.34 -0.23; Ir 4.91 0.87 -0.23; Ir 2.45 9.55 -0.23; Ir -2.45 6.08 -0.23; Ir 0.00 2.60 -0.23; Ir -2.45 11.28 -0.23; Ir 9.82 9.55 -0.23"}, "layers": [{"copies": 1, "per_nm²": 0.6, "each_further_copy_eV": {"rev-vdW-DF2": 3.84, "r²SCAN+rVV10": 4.32, "optB88-vdW": 3.72, "RPBE": 6.27, "range": "2.55 eV, 56% of their mean size (0.60 eV without RPBE)", "signs": "agree"}, "in_rev-vdW-DF2": {"copies_by_their_bonds": {"C to 1 Ir (×2); O to 1 Al; O to 1 Al and 1 Ir": 1}, "bonds_to_the_slab_Å": {"C–Ir": "2.16 to 2.23", "O–Al": "1.87 to 1.95", "O–Ir": "2.22"}, "mean_bader_charge_e": -1.27, "work_function_eV": 4.63, "largest_move_of_a_slab_atom_Å": 0.29, "structure_Å": "C 2.71 4.21 3.00; C 1.73 4.08 1.86; O 1.30 5.30 1.37; C 0.61 3.09 1.97; C 0.95 1.74 2.26; C 0.07 0.86 3.09; O 2.15 1.29 2.00"}}, {"copies": 2, "per_nm²": 1.1, "each_further_copy_eV": {"rev-vdW-DF2": 3.74, "r²SCAN+rVV10": 4.21, "optB88-vdW": 3.61, "RPBE": 6.3, "range": "2.69 eV, 60% of their mean size (0.60 eV without RPBE)", "signs": "agree"}, "mean_of_all_copies_eV": {"rev-vdW-DF2": 3.79, "r²SCAN+rVV10": 4.26, "optB88-vdW": 3.66, "RPBE": 6.28}, "in_rev-vdW-DF2": {"copies_by_their_bonds": {"C to 1 Ir (×2); O to 1 Al; O to 1 Al and 1 Ir": 2}, "bonds_to_the_slab_Å": {"C–Ir": "2.15 to 2.23", "O–Al": "1.87 to 1.95", "O–Ir": "2.23 to 2.25"}, "to_the_nearest_other_copy_Å": "3.29", "mean_bader_charge_e": -1.32, "work_function_eV": 4.25, "largest_move_of_a_slab_atom_Å": 0.37, "structure_Å": "C 2.72 4.29 3.00; C 1.76 4.13 1.85; O 1.30 5.34 1.35; C 0.64 3.14 1.98; C 0.98 1.78 2.22; C 0.11 0.88 3.05; O 2.20 1.34 1.97; C 7.58 2.49 3.01; C 6.62 2.36 1.86; O 6.19 3.58 1.36; C 5.49 1.38 1.95; C 5.83 0.03 2.27; C 4.90 -0.84 3.07; O 7.05 -0.41 2.08"}}, {"copies": 3, "per_nm²": 1.7, "each_further_copy_eV": {"rev-vdW-DF2": 4.08, "r²SCAN+rVV10": 4.76, "optB88-vdW": 3.76, "RPBE": 6.68, "range": "2.92 eV, 61% of their mean size (1.00 eV without RPBE)", "signs": "agree"}, "mean_of_all_copies_eV": {"rev-vdW-DF2": 3.89, "r²SCAN+rVV10": 4.43, "optB88-vdW": 3.69, "RPBE": 6.42}, "in_rev-vdW-DF2": {"copies_by_their_bonds": {"C to 1 Ir (×3); O to 1 Al; O to 2 Al": 2, "C to 1 Ir (×2); O to 1 Al; O to 1 Al and 1 Ir": 1}, "bonds_to_the_slab_Å": {"C–Ir": "2.10 to 2.38", "O–Al": "1.81 to 1.98", "O–Ir": "2.25"}, "to_the_nearest_other_copy_Å": "3.19 to 3.85", "mean_bader_charge_e": -1.68, "work_function_eV": 4.35, "largest_move_of_a_slab_atom_Å": 0.49, "structure_Å": "C 7.58 3.10 2.91; C 6.72 2.94 1.67; O 6.11 4.28 1.32; C 5.54 2.01 1.88; C 5.70 0.61 2.17; C 4.69 -0.07 3.07; O 6.91 0.03 2.17; C 7.19 7.32 2.91; C 8.05 7.49 1.67; O 8.69 6.16 1.34; C 9.20 8.45 1.87; C 9.01 9.85 2.15; C 9.99 10.56 3.05; O 7.77 10.39 2.16; C 0.17 7.72 3.01; C -0.79 7.57 1.86; O -1.25 8.78 1.36; C -1.91 6.57 1.95; C -1.55 5.23 2.27; C -2.45 4.34 3.08; O -0.33 4.80 2.07"}}, {"copies": 4, "per_nm²": 2.2, "each_further_copy_eV": {"rev-vdW-DF2": 4.12, "r²SCAN+rVV10": 4.84, "optB88-vdW": 3.59, "RPBE": 6.39, "range": "2.80 eV, 59% of their mean size (1.25 eV without RPBE)", "signs": "agree"}, "mean_of_all_copies_eV": {"rev-vdW-DF2": 3.94, "r²SCAN+rVV10": 4.53, "optB88-vdW": 3.67, "RPBE": 6.41}, "in_rev-vdW-DF2": {"copies_by_their_bonds": {"C to 1 Al; C to 1 Ir (×2); O to 1 Al; O to 2 Al": 1, "O to 1 Al (×2)": 1, "C to 1 Ir (×3); O to 1 Al; O to 2 Al": 1, "C to 1 Al and 1 Ir; C to 1 Ir (×2); O to 1 Al; O to 2 Al": 1}, "bonds_to_the_slab_Å": {"C–Al": "2.52 to 2.55", "C–Ir": "2.10 to 2.31", "O–Al": "1.82 to 2.02"}, "to_the_nearest_other_copy_Å": "3.12 to 3.17", "mean_bader_charge_e": -1.63, "work_function_eV": 4.15, "largest_move_of_a_slab_atom_Å": 0.59, "structure_Å": "C 10.36 4.40 2.88; C 9.87 3.62 1.67; O 10.87 2.56 1.34; C 8.55 2.92 1.90; C 7.36 3.63 2.27; C 6.36 2.97 3.16; O 7.26 4.95 2.17; C -4.23 8.71 4.00; C -2.99 9.22 3.32; O -2.60 8.53 2.30; C -2.34 10.37 3.80; C -1.15 10.92 3.31; C -0.61 12.19 3.89; O -0.45 10.38 2.38; C 2.62 4.83 2.89; C 1.78 4.66 1.64; O 1.14 5.97 1.29; C 0.63 3.69 1.85; C 0.81 2.27 2.06; C -0.13 1.56 3.01; O 2.05 1.71 2.00; C 2.32 8.95 2.93; C 3.10 9.14 1.64; O 3.68 7.80 1.24; C 4.30 10.03 1.81; C 4.19 11.44 2.12; C 5.21 12.00 3.09; O 2.96 12.04 2.17"}}, {"copies": 5, "per_nm²": 2.8, "each_further_copy_eV": {"rev-vdW-DF2": 4.36, "r²SCAN+rVV10": 4.85, "optB88-vdW": 4.19, "RPBE": 7.18, "range": "2.99 eV, 58% of their mean size (0.66 eV without RPBE)", "signs": "agree"}, "mean_of_all_copies_eV": {"rev-vdW-DF2": 4.03, "r²SCAN+rVV10": 4.59, "optB88-vdW": 3.77, "RPBE": 6.56}, "in_rev-vdW-DF2": {"copies_by_their_bonds": {"O to 1 Al (×2)": 1, "C to 1 Al and 1 Ir; C to 1 Ir (×2); O to 1 Al; O to 2 Al": 1, "C to 1 Al and 1 Ir; C to 1 Ir; O to 1 Al (×2)": 1, "C to 1 Ir (×3); O to 1 Al; O to 2 Al": 1, "C to 1 Ir (×2); O to 1 Al; O to 1 Al and 1 Ir": 1}, "bonds_to_the_slab_Å": {"C–Al": "2.48 to 2.54", "C–Ir": "2.11 to 2.33", "O–Al": "1.81 to 1.96", "O–Ir": "2.24"}, "to_the_nearest_other_copy_Å": "2.87 to 3.25", "mean_bader_charge_e": -1.5, "work_function_eV": 3.79, "largest_move_of_a_slab_atom_Å": 0.57, "structure_Å": "C -2.13 7.08 4.11; C -1.81 8.38 3.44; O -2.19 8.50 2.23; C -1.15 9.40 4.15; C -0.57 10.55 3.59; C -0.13 11.69 4.46; O -0.36 10.71 2.34; C 2.37 8.98 2.93; C 3.13 9.17 1.63; O 3.74 7.84 1.25; C 4.31 10.11 1.79; C 4.12 11.50 2.09; C 5.13 12.14 3.03; O 2.87 12.04 2.15; C 9.67 9.97 2.99; C 8.74 9.71 1.81; O 7.81 10.73 1.71; C 7.87 8.38 1.89; C 8.64 7.41 2.66; C 8.25 7.15 4.09; O 9.70 6.90 2.20; C 2.57 4.91 2.92; C 1.77 4.72 1.65; O 1.15 6.04 1.28; C 0.62 3.76 1.84; C 0.76 2.34 2.08; C -0.24 1.69 3.01; O 1.99 1.75 2.08; C 9.99 4.20 3.12; C 9.46 3.60 1.84; O 10.42 2.80 1.24; C 8.14 2.92 1.92; C 6.99 3.70 2.21; C 5.85 3.13 3.00; O 7.00 5.02 2.06"}}, {"copies": 6, "per_nm²": 3.4, "each_further_copy_eV": {"rev-vdW-DF2": 6.14, "r²SCAN+rVV10": 6.79, "optB88-vdW": 5.45, "RPBE": 7.84, "range": "2.39 eV, 36% of their mean size (1.34 eV without RPBE)", "signs": "agree"}, "mean_of_all_copies_eV": {"rev-vdW-DF2": 4.38, "r²SCAN+rVV10": 4.96, "optB88-vdW": 4.05, "RPBE": 6.78}, "in_rev-vdW-DF2": {"copies_by_their_bonds": {"O to 1 Al; O to 1 Al and 1 Ir": 4, "C to 1 Ir (×2); O to 1 Al (×2)": 2}, "bonds_to_the_slab_Å": {"C–Ir": "2.13 to 2.37", "O–Al": "1.87 to 2.01", "O–Ir": "2.20 to 2.21"}, "to_the_nearest_other_copy_Å": "2.72 to 2.90", "mean_bader_charge_e": -1.02, "work_function_eV": 2.69, "largest_move_of_a_slab_atom_Å": 0.74, "structure_Å": "C 8.41 8.84 4.52; C 7.55 9.51 3.48; O 8.16 9.96 2.44; C 6.17 9.65 3.70; C 5.33 10.31 2.80; C 3.91 10.58 3.11; O 5.77 10.67 1.63; C 10.42 5.33 3.83; C 10.61 6.09 2.56; O 9.64 6.70 2.04; C 11.96 6.20 1.99; C 12.89 5.09 1.96; C 14.20 5.27 2.71; O 12.47 3.81 1.93; C 3.06 5.34 3.83; C 3.25 6.09 2.56; O 2.28 6.70 2.04; C 4.59 6.20 1.99; C 5.53 5.09 1.96; C 6.83 5.27 2.70; O 5.10 3.81 1.93; C 1.20 2.25 4.84; C 2.10 1.94 3.68; O 1.55 1.93 2.51; C 3.45 1.66 3.91; C 4.36 1.35 2.89; C 5.77 1.01 3.19; O 3.98 1.35 1.65; C 1.05 8.85 4.52; C 0.19 9.51 3.48; O 0.80 9.96 2.44; C -1.19 9.65 3.70; C -2.03 10.31 2.80; C -3.46 10.59 3.11; O -1.59 10.67 1.63; C 8.57 2.24 4.84; C 9.47 1.94 3.68; O 8.92 1.93 2.51; C 10.81 1.66 3.91; C 11.72 1.35 2.89; C 13.13 1.01 3.19; O 11.35 1.35 1.65"}}, {"copies": 7, "per_nm²": 3.9, "each_further_copy_eV": {"rev-vdW-DF2": 6.04, "r²SCAN+rVV10": 6.48, "optB88-vdW": 5.62, "RPBE": 9.26, "range": "3.64 eV, 53% of their mean size (0.86 eV without RPBE)", "signs": "agree"}, "mean_of_all_copies_eV": {"rev-vdW-DF2": 4.62, "r²SCAN+rVV10": 5.18, "optB88-vdW": 4.28, "RPBE": 7.13}, "in_rev-vdW-DF2": {"copies_by_their_bonds": {"O to 1 Al (×2)": 3, "O to 1 Al": 1, "C to 1 Ir (×2); O to 1 Al; O to 2 Al and 1 Ir": 1, "C to 1 Al and 1 Ir; C to 1 Ir (×2); O to 1 Al; O to 2 Al": 1, "O to 1 Al; O to 1 Ir": 1}, "bonds_to_the_slab_Å": {"C–Al": "2.52", "C–Ir": "2.12 to 2.30", "O–Al": "1.81 to 2.35", "O–Ir": "2.24 to 2.27"}, "to_the_nearest_other_copy_Å": "2.73 to 3.04", "mean_bader_charge_e": -1.11, "work_function_eV": 3.33, "largest_move_of_a_slab_atom_Å": 0.67, "structure_Å": "C -2.66 5.79 3.15; C -2.14 4.43 3.45; O -2.13 3.55 2.49; C -1.74 4.15 4.76; C -1.37 2.89 5.33; C -0.85 2.94 6.77; O -1.45 1.79 4.76; C 5.86 3.39 4.46; C 4.80 2.79 3.57; O 4.87 3.01 2.31; C 3.77 2.07 4.18; C 2.63 1.54 3.54; C 1.55 0.96 4.41; O 2.45 1.54 2.28; C 2.81 9.05 3.70; C 3.99 9.45 2.87; O 4.01 8.94 1.68; C 4.92 10.36 3.39; C 5.96 10.97 2.69; C 6.80 12.01 3.32; O 6.17 10.60 1.44; C 7.98 6.79 4.13; C 8.08 6.94 2.63; O 9.17 6.63 2.11; C 6.90 7.41 1.83; C 5.78 6.37 1.79; C 4.88 6.21 2.99; O 6.23 5.14 1.28; C -5.32 9.68 2.92; C -4.91 10.35 1.62; O -5.89 11.42 1.28; C -3.60 11.06 1.77; C -2.38 10.33 1.96; C -1.23 10.91 2.75; O -2.44 8.97 1.98; C 9.79 3.06 4.04; C 9.12 1.89 3.41; O 9.44 1.56 2.22; C 8.17 1.16 4.14; C 7.24 0.24 3.63; C 6.25 -0.31 4.62; O 7.09 -0.12 2.41; C 1.57 4.10 3.04; C 1.39 5.50 2.62; O 2.02 5.83 1.51; C 0.60 6.31 3.40; C 0.12 7.61 3.15; C -0.55 8.28 4.33; O 0.21 8.23 2.05"}}, {"copies": 8, "per_nm²": 4.5, "each_further_copy_eV": {"rev-vdW-DF2": 6.44, "r²SCAN+rVV10": 6.64, "optB88-vdW": 6.59, "RPBE": 9.73, "range": "3.29 eV, 45% of their mean size (0.20 eV without RPBE)", "signs": "agree"}, "mean_of_all_copies_eV": {"rev-vdW-DF2": 4.85, "r²SCAN+rVV10": 5.36, "optB88-vdW": 4.56, "RPBE": 7.46}, "in_rev-vdW-DF2": {"copies_by_their_bonds": {"O to 1 Al": 2, "C to 1 Ir; O to 1 Al (×2)": 1, "O to 1 Al (×2)": 1, "C to 1 Al and 1 Ir; C to 1 Ir; O to 1 Al (×2)": 1, "H to 1 Ir; O to 1 Al": 1, "C to 1 Ir (×2); O to 1 Al; O to 2 Al and 1 Ir": 1, "C to 1 Al and 1 Ir (×2); C to 1 Ir; O to 1 Al and 1 Ir; O to 2 Al": 1}, "bonds_to_the_slab_Å": {"C–Al": "2.41 to 2.51", "C–Ir": "2.10 to 2.34", "H–Ir": "1.90", "O–Al": "1.83 to 2.16", "O–Ir": "2.10 to 2.24"}, "to_the_nearest_other_copy_Å": "2.50 to 2.86", "mean_bader_charge_e": -1.03, "work_function_eV": 3.49, "largest_move_of_a_slab_atom_Å": 0.43, "structure_Å": "C 6.46 -0.05 4.15; C 6.36 0.27 2.70; O 7.33 -0.10 2.00; C 5.17 0.98 2.08; C 5.12 2.32 2.76; C 4.78 2.42 4.23; O 5.30 3.39 2.15; C -4.08 4.78 3.08; C -2.71 5.10 2.67; O -2.21 4.69 1.51; C -1.87 5.75 3.56; C -0.50 5.96 3.36; C 0.30 6.21 4.62; O 0.09 5.87 2.23; C 11.65 8.94 2.68; C 10.38 8.63 1.94; O 10.04 7.33 1.97; C 9.31 9.62 1.89; C 9.46 10.89 2.61; C 9.30 10.84 4.10; O 9.79 11.96 2.05; C 3.65 8.11 6.68; C 3.79 8.60 5.24; O 3.52 9.79 4.99; C 4.21 7.60 4.29; C 4.45 7.63 2.92; C 5.03 6.41 2.32; O 4.28 8.60 2.08; C 0.92 1.70 4.16; C 1.30 1.86 2.72; O 2.20 1.14 2.22; C 0.78 3.01 1.95; C 2.01 3.90 1.75; C 2.51 4.70 2.93; O 3.03 3.16 1.13; C 12.10 1.70 2.84; C 11.29 1.52 1.57; O 10.64 2.76 1.19; C 10.26 0.43 1.73; C 10.86 -0.87 1.82; C 10.76 -1.62 3.11; O 12.23 -0.85 1.38; C 7.69 6.89 3.81; C 7.66 5.42 3.44; O 7.60 5.09 2.19; C 7.81 4.50 4.48; C 8.18 3.12 4.33; C 8.77 2.48 5.59; O 8.11 2.46 3.28; C -1.89 10.02 6.46; C -1.42 10.42 5.06; O -1.94 11.41 4.52; C -0.39 9.60 4.48; C 0.14 9.64 3.20; C 1.35 8.84 2.88; O -0.34 10.37 2.22"}}], "denser_layers": "With 9 copies PET-MAD's relaxations left no such layer: two copies came within bonding distance (30 starts); one of the slab's atoms left its site (22 starts); a copy rose out of contact with the slab (10 starts); a copy broke up (2 starts). DFT didn't try that count. So the last row is where the search ended, and a real layer may saturate before or after it.", "whether_the_methods_agree_on_further_copies": {"margin_eV": 0.05, "on_each_member's_sign": {"agree": 8, "disagree": 0}, "on_each_pair's_order": {"agree": 20, "disagree": 4, "too_close_to_tell": 4}}, "run_times": ["a search for a fragment's layers with the learned potential PET-MAD (238 atoms): 10,304 s on 16 vCPUs (AMD EPYC).", "anneals by molecular dynamics, and relaxations with a learned potential, and not DFT, 8 runs (126 to 224 atoms): 44 to 112 s each on one shared H100.", "relaxations with a learned potential, and not DFT, 8 runs (126 to 224 atoms): 1 to 5 s each on one shared H100.", "rev-vdW-DF2 relaxation of a slab in our DFT code, 35 runs (112 to 224 atoms): 81 to 986 s each on 16 vCPUs (AMD EPYC, Intel Xeon).", "rev-vdW-DF2 single point on a slab in our DFT code, with a search for lower electronic states, 10 runs (112 to 224 atoms): 55 to 657 s each on 16 vCPUs (AMD EPYC).", "r²SCAN+rVV10 single point on a slab in our DFT code, with a search for lower electronic states, 9 runs (112 to 224 atoms): 202 to 417 s each on 16 vCPUs (AMD EPYC).", "optB88-vdW single point on a slab in our DFT code, with a search for lower electronic states, 9 runs (112 to 224 atoms): 88 to 145 s each on 16 vCPUs (AMD EPYC).", "RPBE single point on a slab in our DFT code, with a search for lower electronic states, 9 runs (112 to 224 atoms): 48 to 87 s each on 16 vCPUs (AMD EPYC)."]}